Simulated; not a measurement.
{"formula": "Mg2Pd2Si", "space_group": "C2/c", "property": "orbital make-up of the electronic states", "method": {"name": "r²SCAN, with Löwdin's projections of the states", "program": "our DFT code", "known_error": "In our tests on 61 crystals, our DFT code and VASP agreed within 0.05 eV on a centre and 1 point on a share nine times in ten, but another choice of orbitals often changes a share by 10 to 60% of itself, and typically moves a centre by 0.1 eV, or by 0.3 for an early metal's d and 0.7 for a metal's p."}, "notes": ["Our DFT code projects the states on free atoms' orbitals, made orthogonal by Löwdin's method, and our own script averages over energy, so counts and shares are approximate.", "A shell's centre is the mean energy of the middle 80% of its filled states, over all its element's atoms, and its marks are the means around their 10% and 90% points. Its count includes its share of the bonds, so a formally empty shell has one too.", "Energies are from the Fermi level, and states are counted down to −12 eV, or −17 for Si 3p. A shell may have gaps between its marks, so its centre is a mean and needn't be a level. Weight in a distant band can pull a mark far out, and the centre too.", "Densities of states are of both spins, and are converged to about 5%, except beside narrow peaks and in dips. Those at the Fermi level are averaged over about 0.1 eV, so beside a steep edge they take in its tail."], "caution": "Some of these results are doubtful; see the notes after them.", "values": {"filled_shells": {"Pd 4d": {"electrons_per_atom": 9.5, "centre_eV": -3.78, "lower_mark_eV": -5.4, "upper_mark_eV": -2.2}, "Si 3p": {"electrons_per_atom": 3.4, "centre_eV": -3.66, "lower_mark_eV": -6.1, "upper_mark_eV": -0.6}}, "states_at_the_fermi_level_per_eV_per_atom": 0.31, "mean_states_per_eV_per_atom_in_ranges_from_the_fermi_level": {"−1.5 to 0 eV": 0.32, "−0.3 to 0 eV": 0.31, "0 to 0.3 eV": 0.3, "0 to 1.5 eV": 0.29}, "shares_at_the_fermi_level_percent": {"Si 3p": 35, "Pd 4d": 21, "the rest": 43}, "states_at_the_fermi_level_per_eV_per_atom_of_its_element": {"Pd 4d": 0.17, "Si 3p": 0.55}}, "structure": {"cell": {"a": 9.512, "b": 5.349, "c": 6.806, "beta": 104.72}, "sites": [["Mg", "8f", 0.1537, 0.1172, 0.1496], ["Pd", "8f", 0.1237, 0.3742, 0.4898], ["Si", "4e", 0, 0.6815, 0.25]], "relaxed_in": "r²SCAN", "starting_structure": "a calculated one from the Alexandria database"}, "ground_state": {"method": "r²SCAN", "program": "our DFT code", "energy_above_hull_meV_per_atom": 32, "magnetic_order": "none"}, "notes_on_the_results": {"notes": ["Within 1.5 eV of the Fermi level the density of states, per eV and atom and averaged over about 0.1 eV, is highest (0.42) at the lower end of that range. Within 1.5 eV of the Fermi level it is lowest (0.26) at −1.00 eV.", "The rest of the states lies in shells that aren't named, such as most elements' outer s, or in no orbital, as between the atoms. At the Fermi level it is so large that the named shells are a poor description. Most metals' empty p shells aren't projected on, so their neighbours' counts and shares take in part of that weight."]}, "run_times": {"this_property": ["Our DFT code, r²SCAN single point with density of states (10 atoms, 384 k-points, 1,960-point k-mesh for the density of states): 30 s on 16 vCPUs (AMD EPYC)."]}}